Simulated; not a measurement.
{"formula": "Al0.867V0.133Sb", "space_group": "F-43m", "property": "random alloy", "of": {"alloy": "Al1-xVxSb", "x": 0.133}, "method": {"name": "r²SCAN+rVV10 on a special quasirandom cell of 60 atoms, at 0 K and without the entropy of mixing; the gap is HSE06's without spin–orbit coupling, from that cell's highest filled level to its lowest empty one", "program": "The DFT code, and icet 4.0 for the arrangement", "known_error": "In our tests on 44 magnetic insulators of 3d metals, HSE06 missed the measured gap, mostly an edge of absorption, by 0.7 eV on average, and was usually too wide."}, "notes": ["The gap is that of one small arrangement, whose outermost levels may lie on a few atoms, so it can differ in a larger cell.", "The cell's spins were started in the ferromagnetic order that was found for VSb. No other start was tried, so a lower state may exist, and a real alloy's spins may be disordered. The mixing energy is taken from each end member's own lowest state, which for AlSb has no moments.", "Without a U, r²SCAN's gap in a compound with moments on an open d shell can be several times too narrow, or missing.", "HSE06 can hold up the moments of an open d shell, and open a false gap in a compound that is really a metal, or make a real gap far too wide.", "r²SCAN+rVV10 can choose the wrong magnetic order for an end member, or give one to a crystal that really has none.", "Spin–orbit coupling is left out, which may narrow the gap.", "The cell holds only 4 V atoms, so it is a rough stand-in for a random alloy.", "The distances are means over each shared site's 4 nearest atoms.", "Our list of phases has no other structure of this formula, so none was compared."], "structure": {"cell": {"a": 6.166}, "sites": [[{"Al": 0.867, "V": 0.133}, "4a", 0, 0, 0], ["Sb", "4c", 0.25, 0.25, 0.25]], "relaxed_in": "r²SCAN+rVV10", "starting_structure": "one between the relaxed AlSb and VSb, both begun in the structure of AlSb, which is a measured one from the Crystallography Open Database"}, "values": {"band_gap_eV": 1.08, "mixing_energy_meV_per_atom": 3.5, "interaction_parameter_eV_per_shared_site": 0.06, "formation_energy_eV_per_atom": -0.148, "net_spin_moment_μB_per_atom": 0.13, "mean_sizes_of_spin_moments_in_atomic_spheres_μB": {"V": 2.07}, "density_g_per_cm3": 4.3, "volume_Å3_per_atom": 29.31, "volume_above_vegards_law_percent": 0.3, "mean_nearest_neighbour_distances_Å": {"Al–Sb": 2.67, "V–Sb": 2.68}}, "ground_state": {"method": "r²SCAN+rVV10", "program": "dft", "energy_above_hull_meV_per_atom": 95}, "notes_on_the_results": {"notes": ["Among measured and predicted phases the hull is of AlSb (F-43m) and VSb (Cmcm), and lies 92 meV per atom below the end members in this structure, from which the mixing energy is taken.", "The structure is the supercell's average, in AlSb's symmetry, and the atoms lie up to 0.04 Å from its sites. A learned potential took the relaxation's first steps, and DFT finished it.", "The formation energy is relative to fcc Al, bcc V and rhombohedral Sb."]}, "run_times": {"this_property": ["r²SCAN+rVV10 single point, 16 runs: from 2 s (2 atoms, 1,024 k-points, light settings) to 1.9 min (8 atoms, 196 k-points, spin-polarised) on 4 vCPUs, summing to 6.7 min.", "r²SCAN+rVV10 single point (8 atoms, 256 k-points, spin-polarised, light settings): 16 s on 16 vCPUs (Intel Xeon).", "r²SCAN+rVV10 single point (60 atoms, 4×4×4 k-mesh, spin-polarised): 22 min on 32 vCPUs (AMD EPYC).", "r²SCAN+rVV10 relaxation, 6 runs: from 6 s (2 atoms, 6×6×6 k-mesh, 4 steps) to 94 s (4 atoms, 196 k-points, spin-polarised, 6 steps) on 4 vCPUs, summing to 3.2 min.", "r²SCAN+rVV10 relaxation, 3 runs (spin-polarised): from 26 s (2 atoms, 15×15×15 k-mesh, 3 steps) to 70 min (60 atoms, 3×3×3 k-mesh, 4 steps) on 16 vCPUs (Intel Xeon), summing to 73 min.", "r²SCAN+rVV10 single point with band energies, 5 runs (2 atoms): from 2 s (6×6×6 k-mesh, bands at 46 k-points) to 55 s (15×15×15 k-mesh, bands at 132 k-points, spin-polarised) on 4 vCPUs (Intel Xeon), summing to 2.4 min.", "r²SCAN+rVV10 single point with band energies, 2 runs (60 atoms, 4×4×4 k-mesh, spin-polarised): 29 min (bands at 50 k-points) and 48 min (bands at 68 k-points) on 32 vCPUs (AMD EPYC).", "r²SCAN+rVV10+SOC single point with band energies, 2 runs (2 atoms, 5×5×5 k-mesh): 12 s (with a search for the band edges) and 14 s (bands at 9 k-points) on 4 vCPUs (Intel Xeon).", "The learned potential PET-OMat, first guess at the structure, which DFT may not use (2 atoms): 10 s on 4 vCPUs (AMD EPYC).", "The learned potential PET-OMat, relaxations of the shaken end members, with the choice of their supercell (60 atoms): 1.7 min on 4 vCPUs (AMD EPYC).", "icet and the learned potential PET-OMat, search for a special quasirandom structure, and its relaxation to start DFT from (60 atoms): 33 s on 4 vCPUs (AMD EPYC).", "HSE06 single point with band energies (60 atoms, 8 k-points, bands at 3 k-points, spin-polarised): 2.0 h on 32 vCPUs (AMD EPYC).", "HSE06 single point, with its SCF unconverged, 2 runs (60 atoms, 8 k-points, spin-polarised): 15 to 22 min each on 32 vCPUs (AMD EPYC).", "Together these used 156 vCPU-hours.", "Of these, the runs added for a random alloy's supercell used 156 vCPU-hours.", "Its runs, timed or not, include those on its pure end members."]}}